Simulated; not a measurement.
{"material": "amorphous Si₅₉H₂₈C₁₃ at 1.970 g/cm³", "family": "covalent amorphous films", "design": {"base": "Si", "second": "H", "second_percent": 28, "third": "C", "third_percent": 13, "fourth": null, "fourth_percent": 0, "packing": 88}, "nominal_atomic_percent": {"C": 13.0, "H": 28.0, "Si": 59.0}, "method": "One cell of this glass, which learned potentials quenched from the melt and DFT then relaxed. One cell's values scatter about the glass's. Springs hindered gas molecules from forming while it was hot, and where there is Si they also hinder any O from bonding to C or H. The density is an input. So fast a quench leaves far more dangling bonds than a real film has, and the composition may really crystallise or unmix. VASP then calculated the cells in r²SCAN+rVV10 at one k-point, without spin. A cell counts as relaxed if no force is over 0.15 eV/Å. A learned potential proposes how the ions follow a strain or a field, and directions in which it slides are pinned. That can leave one cell's modulus a fifth too high. The moduli are Voigt's averages, an upper bound. Neighbours are counted within 0.4 Å of the sum of their covalent radii but not across four-membered rings, and their means are over the atoms other than hydrogen. The mean bond length averages each kind of bond's median, and leaves out bonds to hydrogen. The formation energy is from the elements' crystals and molecules, whose runs had their own cutoff and k-meshes, with no correction. The electrons' responses are plain r²SCAN's. The spectrum is of independent electrons on a finer mesh, with the empty bands raised by HSE06's shift. The index is at 633 nm, from ε∞ in a finite field, with that spectrum's dispersion. A defect's absorption can pull a cell's index below √ε∞.", "check_against_measurements": {"summary": "Against measurements on deposited films, at their measured densities, this method's mean error, and its root-mean-square error in a change, were: Young's modulus 15% high and 31% (9 cases, and 4 with no value); index 31% high and 76% (10 cases, and 7 with no value); dielectric constant κ 4% low and 23% (13 cases, and 1 with no value). Over amorphous materials of all sorts, they were 1% high and 2% for 50 bond lengths, and 1% high and 13% for 53 coordination numbers. The index did no better than predicting no change. No formation energy or thermal conductivity was compared.", "properties": {"Young's modulus": {"bar": "missed, with an error in a change of 31%, against a bar of 22% and 143% for predicting no change", "least_change_taken_as_resolved": "37%"}, "dielectric constant κ": {"bar": "missed, with an error in a change of 23%, against a bar of 15% and 40% for predicting no change", "least_change_taken_as_resolved": "27%"}, "mean bond length": {"bar": "missed, with an error in a change of 2.7% among films, against a bar of 2% and 22% for predicting no change", "least_change_taken_as_resolved": "4%"}, "mean coordination number": {"bar": "missed, with an error in a change of 13% (15% among films), against a bar of 10% and 69% for predicting no change", "least_change_taken_as_resolved": "17%"}}, "failed": {"refractive index": "an error in a change of 76%, against a bar of 3.5% and 18% for predicting no change"}}, "caution": "Some of these results are doubtful; see the notes after them.", "atoms_in_the_cell": {"C": 16, "H": 34, "Si": 72}, "density_g_per_cm3": 1.97, "youngs_modulus_gpa": 74.902, "mean_coordination": 3.955, "mean_bond_length_angstrom": 2.26, "formation_energy_ev_per_atom": 0.174, "pressure_gpa": -0.851, "bulk_modulus_gpa": 46.901, "shear_modulus_gpa": 30.354, "failures": [], "structure_from_the_learned_potential": {"cubic_cell_side_angstrom": 12.376, "positions_angstrom": {"C": [[4.046, 6.591, 1.382], [8.704, 0.991, 1.392], [4.764, 7.898, 0.887], [5.957, 4.887, 3.757], [5.427, 11.214, 9.83], [6.398, 8.036, 3.578], [7.88, 2.654, 4.548], [8.91, 11.223, 2.693], [6.232, 0.082, 9.479], [5.263, 2.549, 0.529], [6.482, 2.057, 4.648], [9.013, 11.856, 1.303], [5.424, 10.73, 2.542], [5.573, 4.04, 0.487], [6.964, 9.479, 12.005], [8.15, 9.699, 11.077]], "H": [[6.748, 8.792, 4.289], [4.192, 2.388, 0.426], [5.722, 10.381, 9.187], [8.268, 11.416, 0.642], [7.3, 12.314, 9.647], [9.31, 1.436, 2.187], [8.27, 2.867, 5.55], [6.134, 1.671, 3.685], [6.66, 4.176, 0.468], [4.573, 11.285, 2.147], [8.002, 3.879, 2.137], [8.334, 10.771, 10.937], [8.915, 10.132, 2.656], [3.782, 8.867, 3.161], [8.67, 1.219, 8.164], [3.74, 0.391, 0.726], [7.28, 9.777, 0.64], [9.737, 11.543, 3.334], [8.472, 1.135, 11.06], [6.101, 0.349, 8.428], [8.602, 1.992, 4.062], [5.559, 2.079, 1.472], [6.322, 11.098, 2.058], [9.07, 9.325, 11.541], [7.992, 11.541, 3.193], [5.755, 2.005, 12.095], [5.93, 0.946, 10.074], [8.133, 0.024, 6.121], [4.375, 11.393, 9.586], [5.496, 10.971, 3.608], [5.798, 11.919, 0.019], [7.27, 7.725, 2.991], [6.401, 1.247, 5.377], [7.655, 1.124, 1.675]], "Si": [[6.715, 6.419, 6.723], [11.943, 4.569, 7.792], [6.455, 7.687, 12.27], [7.905, 4.601, 9.466], [3.355, 1.995, 8.665], [2.697, 6.553, 2.75], [0.311, 5.566, 5.802], [0.308, 0.511, 3.276], [1.086, 5.439, 9.408], [2.356, 1.482, 6.666], [9.943, 6.961, 2.373], [8.211, 8.96, 9.322], [1.448, 4.029, 0.948], [3.723, 9.292, 12.219], [2.585, 5.223, 6.033], [3.132, 3.183, 5.075], [10.353, 6.868, 11.613], [4.826, 4.817, 11.247], [9.12, 1.897, 12.172], [4.473, 3.959, 9.068], [12.236, 7.961, 12.302], [0.173, 2.216, 7.713], [5.73, 6.592, 4.59], [0.515, 7.234, 2.065], [11.048, 4.691, 11.944], [0.639, 3.8, 11.006], [1.708, 10.96, 8.997], [3.868, 7.959, 8.3], [11.481, 4.387, 4.069], [2.255, 0.59, 10.152], [6.379, 6.35, 10.314], [11.807, 5.131, 1.831], [9.143, 0.194, 7.197], [11.447, 8.811, 2.92], [2.403, 0.317, 0.096], [12.298, 10.861, 2.05], [11.374, 2.044, 4.332], [6.254, 4.229, 7.522], [0.835, 1.701, 1.162], [8.461, 6.429, 0.567], [9.587, 10.489, 8.161], [4.892, 4.929, 2.064], [11.667, 8.309, 8.216], [9.946, 7.29, 9.402], [5.446, 3.53, 5.15], [2.169, 11.292, 6.657], [5.113, 8.886, 2.501], [0.201, 11.56, 5.41], [11.802, 10.381, 9.233], [10.763, 11.583, 0.498], [9.01, 6.608, 6.33], [11.989, 10.127, 11.558], [2.745, 8.972, 10.064], [9.492, 5.658, 4.247], [0.235, 1.721, 10.052], [11.668, 9.382, 5.133], [2.963, 5.794, 12.319], [7.755, 4.269, 3.55], [2.83, 8.832, 6.361], [0.627, 7.89, 6.346], [2.831, 4.133, 2.855], [9.968, 8.81, 6.565], [6.211, 7.826, 8.502], [1.644, 10.528, 0.421], [8.796, 4.189, 11.727], [3.465, 7.068, 4.883], [11.389, 1.268, 12.026], [9.724, 5.354, 8.177], [5.523, 10.676, 11.634], [11.206, 0.898, 6.337], [3.102, 5.666, 8.263], [1.517, 7.168, 10.908]]}}, "structure_relaxed_by_dft": {"cubic_cell_side_angstrom": 12.376, "positions_angstrom": {"C": [[4.041, 6.608, 1.384], [8.78, 0.967, 1.476], [4.776, 7.91, 0.885], [5.965, 4.877, 3.77], [5.418, 11.204, 9.783], [6.42, 8.029, 3.57], [7.922, 2.664, 4.554], [8.942, 11.183, 2.763], [6.178, 0.11, 9.451], [5.491, 2.56, 0.54], [6.521, 2.05, 4.642], [9.054, 11.823, 1.375], [5.471, 10.757, 2.527], [5.608, 4.082, 0.481], [6.977, 9.471, 11.985], [8.178, 9.703, 11.074]], "H": [[6.797, 8.782, 4.279], [4.452, 2.252, 0.411], [5.727, 10.395, 9.113], [8.292, 11.402, 0.711], [7.253, 12.367, 9.602], [9.457, 1.416, 2.215], [8.295, 2.888, 5.564], [6.181, 1.68, 3.664], [6.671, 4.359, 0.451], [4.615, 11.316, 2.136], [8.012, 3.912, 2.133], [8.353, 10.78, 10.934], [8.896, 10.09, 2.717], [3.814, 8.885, 3.179], [8.57, 1.289, 8.172], [3.664, 0.524, 0.773], [7.255, 9.778, 0.633], [9.794, 11.461, 3.395], [8.351, 1.008, 11.17], [6.024, 0.409, 8.406], [8.661, 2.0, 4.09], [5.824, 2.149, 1.503], [6.372, 11.12, 2.035], [9.099, 9.325, 11.55], [8.042, 11.538, 3.276], [6.08, 2.073, 12.128], [5.859, 0.945, 10.086], [8.0, 0.027, 6.177], [4.35, 11.349, 9.566], [5.552, 10.999, 3.597], [5.797, 11.913, 12.348], [7.289, 7.703, 2.98], [6.451, 1.22, 5.353], [7.757, 1.119, 1.845]], "Si": [[6.668, 6.396, 6.748], [11.909, 4.542, 7.766], [6.47, 7.672, 12.258], [7.905, 4.609, 9.452], [3.252, 2.012, 8.635], [2.687, 6.53, 2.753], [0.311, 5.557, 5.799], [0.35, 0.48, 3.324], [1.027, 5.424, 9.403], [2.289, 1.507, 6.598], [9.971, 6.938, 2.35], [8.222, 8.965, 9.312], [1.439, 4.041, 0.943], [3.716, 9.313, 12.204], [2.595, 5.241, 6.057], [3.152, 3.213, 5.087], [10.383, 6.823, 11.562], [4.77, 4.816, 11.254], [9.062, 1.834, 12.197], [4.432, 3.941, 9.082], [12.212, 7.958, 12.301], [0.089, 2.177, 7.688], [5.725, 6.589, 4.584], [0.49, 7.172, 2.054], [11.055, 4.64, 11.875], [0.65, 3.751, 10.98], [1.651, 10.95, 9.001], [3.846, 7.971, 8.307], [11.49, 4.416, 4.063], [2.241, 0.573, 10.158], [6.362, 6.324, 10.313], [11.776, 5.076, 1.804], [9.036, 0.232, 7.227], [11.458, 8.814, 2.857], [2.335, 0.41, 0.119], [0.004, 10.877, 2.064], [11.525, 2.069, 4.402], [6.233, 4.195, 7.544], [0.695, 1.757, 1.156], [8.493, 6.403, 0.52], [9.551, 10.524, 8.137], [4.888, 4.936, 2.069], [11.606, 8.339, 8.141], [9.967, 7.289, 9.363], [5.462, 3.513, 5.146], [2.043, 11.27, 6.65], [5.141, 8.91, 2.5], [0.061, 11.514, 5.437], [11.742, 10.389, 9.226], [10.792, 11.565, 0.537], [8.964, 6.634, 6.329], [11.998, 10.126, 11.561], [2.699, 8.968, 10.058], [9.494, 5.684, 4.26], [0.207, 1.685, 10.018], [11.582, 9.345, 5.089], [2.928, 5.819, 12.328], [7.774, 4.283, 3.558], [2.785, 8.829, 6.349], [0.575, 7.894, 6.298], [2.833, 4.109, 2.85], [9.862, 8.844, 6.531], [6.198, 7.824, 8.521], [1.667, 10.574, 0.377], [8.794, 4.129, 11.711], [3.453, 7.074, 4.873], [11.336, 1.239, 11.965], [9.714, 5.349, 8.157], [5.533, 10.658, 11.588], [11.098, 0.882, 6.341], [3.064, 5.668, 8.295], [1.469, 7.16, 10.893]]}}, "notes_on_the_results": {"known_limit": "A later test found that the cells of amorphous Si₅₉H₂₈C₁₃ at 1.970 g/cm³ (a packing of 88) have partly unmixed. On average, Si is 88% of the atoms in a cell's richer half and 38% in the other, where a random mix would give about 66% and 52%. The means over the cells may therefore depend on their size, and needn't be a uniform film's. "}, "run_times": ["melt and quenches on learned NEPs in LAMMPS, and an anneal on PET-MAD-S 1.6, 6 runs (122 to 127 atoms): 4,939 to 5,544 s each on 4 vCPUs (AMD EPYC).", "r²SCAN+rVV10 relaxation in VASP, 6 runs (122 to 127 atoms): 523 to 855 s each on 16 vCPUs (AMD EPYC, Intel Xeon).", "r²SCAN response to a field in VASP, 3 runs (122 atoms): 1,526 to 2,131 s each on 16 vCPUs (AMD EPYC, Intel Xeon).", "r²SCAN+rVV10 force constants in VASP, 3 runs (122 atoms): 541 to 1,315 s each on 16 vCPUs (AMD EPYC, Intel Xeon).", "r²SCAN+rVV10 elastic constants in VASP, 6 runs (122 to 127 atoms): 1,065 to 2,391 s each on 16 vCPUs (AMD EPYC).", "HSE06 levels in VASP, 4 runs (122 to 127 atoms): 120 to 153 s each on 16 vCPUs (AMD EPYC, Intel Xeon).", "r²SCAN optical spectrum in VASP, 4 runs (122 to 127 atoms): 600 to 955 s each on 16 vCPUs (AMD EPYC, Intel Xeon).", "r²SCAN response to a field in VASP, with no result: 143 s on 16 vCPUs (AMD EPYC)."]}